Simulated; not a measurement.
{"formula": "Sr", "space_group": "Fm-3m", "property": "relaxed structure and ground state", "method": {"name": "LDA", "program": "dft", "in_general": "The crystal is relaxed with density functional theory in a plane-wave PAW code, using LDA, the local density approximation, with spin. DFT starts from a learned potential's guess (PET-MAD or PET-OMat) where that lies near the starting structure, and from the starting structure too where the guess goes far. A few collinear magnetic orders are tried wherever a moment survives, and the relaxation keeps the starting symmetry unless such an order lowers it. All this is at 0 K, for perfectly ordered crystals, without zero-point energy, spin–orbit coupling, a Hubbard U or long-range dispersion forces."}, "values": {"volume_Å3_per_atom": 48.56, "density_g_per_cm3": 3.0, "formation_energy_eV_per_atom": 0.0, "band_gap_eV": 0.0, "magnetic_order": "none"}, "structure": {"cell": {"a": 5.791}, "sites": [["Sr", "4a", 0, 0, 0]], "relaxed_in": "LDA", "starting_structure": "a measured one from the Crystallography Open Database", "before_relaxation": {"space_group": "Fm-3m", "cell": {"a": 6.085}, "sites": [["Sr", "4a", 0, 0, 0]]}}, "measured": ["Measured at an unlisted temperature: a = 6.085 Å (Wyckoff, Crystal Structures, volume 1, 1963; COD 9008484). The relaxed volume is 13.8% smaller."], "notes_on_the_results": {"notes": ["Relaxed Sr: space group Fm-3m, 1 atom in the primitive cell, 48.56 Å³ per atom, 3.00 g/cm³", "Neighbours: Sr has 12 Sr at 4.10 Å [cuboctahedron].", "Formation energy: 0.000 eV per atom, from fcc Sr (space group Fm-3m).", "Magnetism: no moments survive from a start with parallel spins.", "Band gap (LDA): none, or under 0.05 eV, as the valence and conduction bands touch or nearly do. They are at most 0.02 eV apart, and the search goes no further. The density of states at the Fermi level, averaged over about 0.1 eV, is 0.79 per eV per atom."]}, "run_times": {"this_calculation": ["LDA single point (1 atom, 6×6×6 k-mesh, spin-polarised): 1 s on 4 vCPUs (AMD EPYC).", "LDA relaxation, 2 runs (1 atom): 3 s (12×12×12 k-mesh, 6 steps) and 5 s (16×16×16 k-mesh, 4 steps) on 4 vCPUs (AMD EPYC).", "LDA single point with band energies (1 atom, 1,024 k-points, bands at 145 k-points): 2 s on 4 vCPUs (Intel Xeon).", "Together these used 44 vCPU-seconds."]}}